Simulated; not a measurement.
{"formula": "BaSr3Pt", "space_group": "Pmn2_1", "property": "plasma frequency and Fermi velocity", "method": {"name": "r²SCAN+rVV10", "program": "The DFT code and BoltzTraP2 26.3.1", "known_error": "In our tests on 28 metals, its plasma frequencies missed the measured ones by 13% in the median and were mostly too high, most of all in the magnets Fe and FeSn, at 1.7 and 2.6 times the measured."}, "notes": ["BoltzTraP2 interpolated the bands from 546 irreducible k-points. The sums over the Fermi surface are at 300 K, without spin–orbit coupling. The plasma frequency is Drude's, unscreened. All electrons are taken to have one mean free path λ, which isn't calculated. Correlations that make electrons heavier are left out."], "caution": "The crystal's structure or ground state is in some doubt; see the notes after the results.", "structure": {"cell": {"a": 8.596, "b": 7.548, "c": 7.137}, "sites": [["Ba", "2a", 0, 0.1702, 0], ["Sr", "2a", 0, 0.8189, 0.4788], ["Sr", "4b", 0.2493, 0.3432, 0.4875], ["Pt", "2a", 0, 0.5012, 0.2369]], "relaxed_in": "r²SCAN+rVV10", "starting_structure": "a calculated one from the Alexandria database"}, "values": {"plasma_frequency_eV": 1.69, "rms_fermi_velocity_1e5_m_per_s": 3.07, "resistivity_times_mean_free_path_1e-16_ohm_m2": 56.5, "lowest_plasma_frequency_eV": 1.25, "highest_plasma_frequency_eV": 2.04, "resistivity_times_mean_free_path_along_best_axis_1e-16_ohm_m2": 39.7, "resistivity_times_mean_free_path_along_worst_axis_1e-16_ohm_m2": 97.6}, "ground_state": {"method": "r²SCAN+rVV10", "program": "dft", "energy_above_hull_meV_per_atom": 5, "magnetic_order": "none"}, "notes_on_the_results": {"notes": ["The plasma frequency is 2.04 eV along c, 1.70 along a and 1.25 along b, with a root mean square of 1.69. On their own k-mesh, these sums have 0.54 states per eV and atom at the Fermi level.", "The resistivity times λ is 39.7 × 10⁻¹⁶ Ω m² along c, 56.6 along a and 97.6 along b, with a harmonic mean of 56.5.", "The remaining notes are on the crystal's structure and ground state.", "Another structure of this formula, one from OQMD in space group I4mm, lies 5 meV per atom below the crystal."]}, "run_times": {"this_property": ["r²SCAN+rVV10 single point with band energies, 7 runs (10 atoms, 96 k-points): from 21 s (bands at 39 k-points) to 79 s (bands at 320 k-points) on 16 vCPUs, summing to 5.4 min.", "BoltzTraP2, band interpolation and Boltzmann transport, 4 runs (10 atoms): from 2 s (6 bands, 39 irreducible k-points) to 3 s (7 bands, 546 irreducible k-points) on 4 vCPUs (Intel Xeon), summing to 10 s.", "Together these used 87 vCPU-minutes."]}}